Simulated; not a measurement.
{"material": "amorphous SiO₂ on monolayer MoS₂", "family": "amorphous insulators on monolayer channels", "design": {"channel": "MoS2", "host": "Si", "guest": null, "share": 0.4, "nitrogen": 0}, "what": "one periodic stack of amorphous SiO₂ and monolayer MoS₂, with two interfaces", "formula": "Mo12H8O88S24Si42", "method": "A stack is periodic, with one perfect trigonal prismatic sheet of 12 formula units between the two faces of a film of the insulator. The film was melted and quenched alone by the learned potential PET-MAD, with every mass set to 25 u, and four hydrogens on each face, which extra anions balance (two H₂O in an oxide). Restraints kept it within 21 Å, the anions apart, and each hydrogen on an anion near its face. That potential, with D3's dispersion, laid the sheet on the film and set the stack's height. Then r²SCAN+rVV10 relaxed its atoms for up to about eight steps at Γ, and r²SCAN at one other k-point lined up the sheet and the film's middle by the potentials at their atoms. The insulator's edges are medians over 6 cells of the glass alone, which PET-MAD quenched and r²SCAN relaxed. They are from PBE0 with 1/ε∞ of exact exchange, in one snapshot of PET-MAD's zero-point and 300 K vibrations. The sheet is cut from the 2H crystal, as r²SCAN+rVV10 relaxes that. Its edges are the free sheet's in HSE06, each moved as spin–orbit coupling moves r²SCAN's. The code is our DFT code, but for the crystal, the spin–orbit shifts and the glass's ε∞, which are VASP's.", "check_against_measurements": {"summary": "This method failed its check, against 20 barriers for holes by photoemission on MoS₂ and WS₂ of one or more layers. A change of insulator was 1.31 eV off (root mean square), where 0.5 was allowed and predicting no change gives 1.28. The values were 1.0 eV off, and the worst, one each of TiO₂ and ZnO, 2.5 eV. Three changes of channel on silica were 0.95 eV off, against 0.57. Six conduction edges by internal photoemission were from 0.4 eV too low to 1.4 eV too high. These figures are from before hydrogen was tethered to the anions in the melt. The channel's gap, which the barrier for electrons subtracts, is unchecked, as are the density, the permittivity and the bonds.", "properties": {}}, "caveats": ["The barriers rest on the dipoles of the film's faces, which the potential and the assumed amount of hydrogen set, and the standard errors leave that out. The potential feels no long-range field, and nothing keeps a film unpolarised. So a stack's barriers are for the film's middle, between faces whose own can differ by 2 eV. An insulator that is grown on a sheet may meet it quite differently, and its screening of the sheet's gap isn't included.", "A stack has a gap if r²SCAN gives it over 0.3 eV at its one k-point. The others are averaged in, and the mean is unsound if they are the majority.", "By our own rule, a cell is partly crystallised if its cations' strongest Bragg peak is over half a perfect crystal's. Glassy ones have 0.15 to 0.4 of it, and some lie between.", "The hybrid's gaps of these glasses can miss those of real films by about 2 eV either way. Silica's is 9.9 eV against a measured 8.9 (Afanas'ev and Stesmans, 2000).", "The quick quench leaves defects in some films, such as molecules of water, or silicon with under four anions."], "against_photoemission": "In this design's mean, the insulator's conduction edge over the channel's valence edge is 1.62 eV above one group's measured value. In this design's estimate for four sheets, against channels of more than one layer, the insulator's conduction edge over the channel's valence edge is 1.18 eV above one group's measured value.", "this_stack": {"electron_barrier_ev": null, "hole_barrier_ev": 4.32, "r2scan_gap_at_one_k_point_ev": 2.131}, "mean_of_all_stacks": {"electron_barrier_ev": null, "hole_barrier_ev": 4.207, "percent_with_a_gap": 75.0}, "partly_crystallised": false, "strongest_bragg_peak_of_the_cations": 0.189, "closest_pair_across_without_hydrogen": {"atoms": "S–O", "angstrom": 3.08}, "hydrogens_on_no_anion": 0, "quench_ps": 13.8, "structure_from_learned_potential": {"lattice_angstrom": [[11.0, 0.0, 0.0], [-5.5, 9.526, 0.0], [0.0, 0.0, 27.93]], "sites_fractional": [["Mo", 0.177, 0.6793, 0.0523], ["S", 0.8431, 0.3455, 0.9963], ["S", 0.8435, 0.3457, 0.1077], ["Mo", 0.3433, 0.0123, 0.0526], ["S", 0.0106, 0.6802, 0.997], ["S", 0.0099, 0.6784, 0.1081], ["Mo", 0.1757, 0.1799, 0.0524], ["S", 0.8451, 0.8473, 0.9972], ["S", 0.8415, 0.8455, 0.1079], ["Mo", 0.344, 0.5134, 0.0513], ["S", 0.009, 0.179, 0.9967], ["S", 0.0087, 0.1801, 0.108], ["Mo", 0.5103, 0.8467, 0.0518], ["S", 0.1761, 0.5129, 0.9962], ["S", 0.1774, 0.5126, 0.1075], ["Mo", 0.5105, 0.346, 0.0518], ["S", 0.175, 0.0122, 0.9978], ["S", 0.1764, 0.0134, 0.1084], ["Mo", 0.6763, 0.6794, 0.0516], ["S", 0.3437, 0.3453, 0.9963], ["S", 0.3453, 0.3482, 0.1071], ["Mo", 0.8427, 0.0133, 0.0524], ["S", 0.5107, 0.6807, 0.9957], ["S", 0.5101, 0.6802, 0.1069], ["Mo", 0.6765, 0.1789, 0.0521], ["S", 0.343, 0.8462, 0.9966], ["S", 0.3438, 0.8456, 0.108], ["Mo", 0.8432, 0.5122, 0.0521], ["S", 0.5093, 0.1783, 0.9965], ["S", 0.5106, 0.1804, 0.1078], ["Mo", 0.0094, 0.8455, 0.0531], ["S", 0.6768, 0.5123, 0.9961], ["S", 0.6759, 0.5133, 0.1074], ["Mo", 0.0096, 0.3456, 0.052], ["S", 0.677, 0.0133, 0.9964], ["S", 0.6757, 0.0128, 0.1079], ["O", 0.363, 0.441, 0.6879], ["O", 0.2397, 0.9517, 0.8072], ["Si", 0.2113, 0.6555, 0.7095], ["O", 0.3095, 0.4385, 0.2705], ["Si", 0.0993, 0.8792, 0.5805], ["O", 0.8649, 0.3006, 0.5199], ["O", 0.4983, 0.2522, 0.432], ["O", 0.5335, 0.6964, 0.731], ["O", 0.8553, 0.4838, 0.8275], ["O", 0.9338, 0.5679, 0.3798], ["O", 0.4998, 0.0195, 0.4201], ["O", 0.1912, 0.2496, 0.2056], ["O", 0.1307, 0.0094, 0.5458], ["O", 0.3695, 0.7704, 0.5788], ["Si", 0.1757, 0.2778, 0.457], ["Si", 0.866, 0.7935, 0.738], ["O", 0.6174, 0.3273, 0.6047], ["O", 0.2911, 0.9825, 0.9001], ["O", 0.849, 0.8053, 0.6811], ["O", 0.0744, 0.5397, 0.6806], ["O", 0.9402, 0.7589, 0.4329], ["O", 0.1632, 0.9431, 0.6328], ["O", 0.1226, 0.5329, 0.5529], ["O", 0.4108, 0.4596, 0.7792], ["O", 0.9169, 0.179, 0.3789], ["O", 0.3909, 0.4475, 0.8719], ["O", 0.1735, 0.5713, 0.3962], ["O", 0.4069, 0.2009, 0.554], ["Si", 0.6412, 0.5416, 0.4802], ["O", 0.8559, 0.1638, 0.2836], ["Si", 0.61, 0.3759, 0.2498], ["Si", 0.4964, 0.5349, 0.8277], ["O", 0.9807, 0.3048, 0.5974], ["Si", 0.7656, 0.4446, 0.626], ["Si", 0.9417, 0.3913, 0.698], ["O", 0.7808, 0.8552, 0.7671], ["O", 0.7158, 0.7952, 0.599], ["Si", 0.8817, 0.0792, 0.425], ["O", 0.9631, 0.2589, 0.687], ["Si", 0.3201, 0.8052, 0.3019], ["O", 0.5488, 0.7006, 0.8243], ["O", 0.0162, 0.5638, 0.4663], ["Si", 0.3004, 0.2788, 0.8771], ["O", 0.3192, 0.937, 0.2729], ["O", 0.7237, 0.0287, 0.5521], ["O", 0.5926, 0.9172, 0.6336], ["O", 0.2919, 0.9983, 0.716], ["Si", 0.4378, 0.35, 0.4123], ["Si", 0.1607, 0.5598, 0.4544], ["O", 0.1545, 0.2379, 0.6366], ["O", 0.2764, 0.6898, 0.4874], ["O", 0.2694, 0.2869, 0.4104], ["Si", 0.7272, 0.949, 0.6011], ["Si", 0.8071, 0.3415, 0.794], ["O", 0.2644, 0.5688, 0.7418], ["Si", 0.3899, 0.1039, 0.2882], ["O", 0.499, 0.0625, 0.8391], ["O", 0.7363, 0.4134, 0.2125], ["O", 0.3331, 0.7549, 0.6721], ["O", 0.5063, 0.6458, 0.2152], ["O", 0.4498, 0.8876, 0.34], ["Si", 0.855, 0.2291, 0.3354], ["O", 0.2913, 0.1729, 0.2775], ["Si", 0.7417, 0.5103, 0.7969], ["Si", 0.6312, 0.0403, 0.8308], ["O", 0.804, 0.6333, 0.7573], ["O", 0.7696, 0.0857, 0.4601], ["Si", 0.7392, 0.1396, 0.5101], ["Si", 0.3928, 0.5403, 0.7332], ["O", 0.7397, 0.5746, 0.6367], ["Si", 0.613, 0.5562, 0.3348], ["Si", 0.3104, 0.0397, 0.6602], ["O", 0.5945, 0.1436, 0.5015], ["O", 0.1582, 0.79, 0.5532], ["O", 0.1651, 0.1942, 0.9053], ["O", 0.0264, 0.1362, 0.4537], ["O", 0.9363, 0.7803, 0.5905], ["O", 0.6748, 0.3551, 0.7711], ["Si", 0.1811, 0.8929, 0.7546], ["O", 0.3616, 0.2045, 0.6606], ["O", 0.885, 0.4846, 0.5857], ["Si", 0.9128, 0.5984, 0.4351], ["Si", 0.9631, 0.4083, 0.5619], ["O", 0.0305, 0.8833, 0.7503], ["O", 0.7235, 0.664, 0.3738], ["Si", 0.4795, 0.1141, 0.4599], ["Si", 0.3492, 0.0479, 0.8476], ["O", 0.4962, 0.4768, 0.4505], ["Si", 0.2724, 0.123, 0.5196], ["O", 0.6044, 0.4805, 0.5339], ["O", 0.7067, 0.7091, 0.4699], ["Si", 0.4285, 0.6071, 0.2669], ["O", 0.1665, 0.7411, 0.7454], ["O", 0.159, 0.4141, 0.4659], ["Si", 0.5231, 0.0455, 0.3633], ["O", 0.3616, 0.7082, 0.2702], ["O", 0.82, 0.856, 0.8793], ["O", 0.2516, 0.251, 0.5018], ["Si", 0.7987, 0.7667, 0.4204], ["O", 0.9288, 0.3845, 0.7552], ["O", 0.3205, 0.0436, 0.4811], ["Si", 0.0609, 0.5564, 0.3549], ["Si", 0.2334, 0.6982, 0.5435], ["O", 0.6377, 0.5261, 0.8339], ["O", 0.417, 0.0013, 0.6333], ["O", 0.4247, 0.1087, 0.3446], ["Si", 0.8095, 0.7412, 0.6273], ["O", 0.8055, 0.3828, 0.6722], ["O", 0.4985, 0.4116, 0.3601], ["O", 0.6604, 0.9809, 0.8791], ["O", 0.1599, 0.6915, 0.3204], ["O", 0.598, 0.9349, 0.7849], ["O", 0.8785, 0.048, 0.6268], ["O", 0.4183, 0.4078, 0.6018], ["O", 0.6866, 0.1578, 0.3491], ["O", 0.5419, 0.2104, 0.2634], ["O", 0.6722, 0.4952, 0.2923], ["O", 0.7555, 0.5032, 0.4571], ["O", 0.5388, 0.636, 0.3101], ["O", 0.9693, 0.4, 0.3303], ["Si", 0.3214, 0.3229, 0.6471], ["O", 0.7643, 0.1939, 0.8178], ["O", 0.4764, 0.3789, 0.224], ["Si", 0.6161, 0.8001, 0.7762], ["O", 0.3713, 0.2085, 0.846], ["Si", 0.5131, 0.3575, 0.5726], ["O", 0.8268, 0.9201, 0.4077], ["Si", 0.9957, 0.2092, 0.6368], ["Si", 0.4266, 0.8592, 0.6288], ["Si", 0.315, 0.3079, 0.2453], ["H", 0.9388, 0.2176, 0.2646], ["H", 0.528, 0.577, 0.2029], ["H", 0.8165, 0.506, 0.2145], ["H", 0.1634, 0.1594, 0.1917], ["H", 0.2139, 0.9927, 0.9116], ["H", 0.717, 0.9348, 0.8791], ["H", 0.8722, 0.8783, 0.9089], ["H", 0.7677, 0.7549, 0.8779]]}, "structure_after_r2scan": {"lattice_angstrom": [[11.0, 0.0, 0.0], [-5.5, 9.526, 0.0], [0.0, 0.0, 27.93]], "sites_fractional": [["Mo", 0.213, 0.7522, 0.0521], ["S", 0.8791, 0.4186, 0.996], ["S", 0.8798, 0.419, 0.1077], ["Mo", 0.3797, 0.0849, 0.0523], ["S", 0.0459, 0.7519, 0.9962], ["S", 0.0456, 0.7513, 0.108], ["Mo", 0.2116, 0.252, 0.0522], ["S", 0.8799, 0.919, 0.996], ["S", 0.8783, 0.9185, 0.1077], ["Mo", 0.3796, 0.5856, 0.0516], ["S", 0.0461, 0.2525, 0.9959], ["S", 0.0446, 0.2521, 0.1079], ["Mo", 0.5464, 0.9188, 0.0519], ["S", 0.2127, 0.5857, 0.9959], ["S", 0.2133, 0.5854, 0.1078], ["Mo", 0.5455, 0.4181, 0.0519], ["S", 0.2125, 0.0853, 0.9971], ["S", 0.212, 0.0844, 0.1079], ["Mo", 0.7123, 0.7518, 0.0516], ["S", 0.3783, 0.4173, 0.996], ["S", 0.3793, 0.4191, 0.1077], ["Mo", 0.8793, 0.0859, 0.0518], ["S", 0.5461, 0.7523, 0.9956], ["S", 0.5463, 0.7523, 0.1074], ["Mo", 0.7127, 0.2522, 0.0521], ["S", 0.3801, 0.9187, 0.9963], ["S", 0.3799, 0.9182, 0.1081], ["Mo", 0.879, 0.5851, 0.052], ["S", 0.5455, 0.2511, 0.9961], ["S", 0.546, 0.252, 0.108], ["Mo", 0.0452, 0.9179, 0.0522], ["S", 0.7123, 0.5848, 0.9958], ["S", 0.7118, 0.5852, 0.1078], ["Mo", 0.046, 0.4187, 0.0518], ["S", 0.7128, 0.0861, 0.996], ["S", 0.7129, 0.0856, 0.1079], ["O", 0.3496, 0.4278, 0.6842], ["O", 0.237, 0.9409, 0.8071], ["Si", 0.1989, 0.6391, 0.7112], ["O", 0.3064, 0.4153, 0.272], ["Si", 0.0828, 0.8562, 0.58], ["O", 0.8549, 0.2796, 0.5196], ["O", 0.4876, 0.2304, 0.4312], ["O", 0.5207, 0.6821, 0.7285], ["O", 0.8373, 0.4648, 0.828], ["O", 0.9289, 0.5469, 0.3799], ["O", 0.4931, 0.9993, 0.4197], ["O", 0.1935, 0.2359, 0.2044], ["O", 0.1209, 0.9867, 0.5446], ["O", 0.3536, 0.7496, 0.5809], ["Si", 0.1668, 0.2556, 0.4577], ["Si", 0.8528, 0.7756, 0.7396], ["O", 0.6024, 0.3068, 0.6069], ["O", 0.2646, 0.96, 0.9012], ["O", 0.8474, 0.7881, 0.682], ["O", 0.0621, 0.5253, 0.6817], ["O", 0.9327, 0.7361, 0.4334], ["O", 0.1443, 0.9196, 0.6325], ["O", 0.1082, 0.5079, 0.5559], ["O", 0.4036, 0.4416, 0.7749], ["O", 0.9108, 0.1596, 0.3816], ["O", 0.3635, 0.4245, 0.8667], ["O", 0.1667, 0.5497, 0.3978], ["O", 0.3976, 0.1759, 0.554], ["Si", 0.6322, 0.5179, 0.4797], ["O", 0.8519, 0.1374, 0.286], ["Si", 0.6077, 0.3536, 0.2501], ["Si", 0.479, 0.5141, 0.8252], ["O", 0.9462, 0.2816, 0.6012], ["Si", 0.7522, 0.4263, 0.6265], ["Si", 0.931, 0.3755, 0.699], ["O", 0.7665, 0.8413, 0.7655], ["O", 0.7, 0.777, 0.6029], ["Si", 0.874, 0.0561, 0.4266], ["O", 0.9578, 0.2453, 0.6896], ["Si", 0.3162, 0.7826, 0.302], ["O", 0.5319, 0.6796, 0.8216], ["O", 0.0055, 0.5398, 0.4671], ["Si", 0.2812, 0.2567, 0.8723], ["O", 0.3148, 0.9138, 0.2729], ["O", 0.7117, 0.0095, 0.5538], ["O", 0.578, 0.903, 0.635], ["O", 0.2706, 0.9787, 0.7157], ["Si", 0.4273, 0.3291, 0.4119], ["Si", 0.1506, 0.5364, 0.4557], ["O", 0.1398, 0.2286, 0.6321], ["O", 0.2635, 0.665, 0.49], ["O", 0.2587, 0.266, 0.4105], ["Si", 0.7132, 0.9316, 0.6036], ["Si", 0.7904, 0.3235, 0.7942], ["O", 0.2524, 0.5498, 0.7418], ["Si", 0.386, 0.0813, 0.2873], ["O", 0.4847, 0.0319, 0.8464], ["O", 0.7331, 0.393, 0.2124], ["O", 0.3202, 0.7405, 0.674], ["O", 0.4917, 0.6183, 0.2127], ["O", 0.4451, 0.8656, 0.3403], ["Si", 0.8507, 0.2069, 0.3367], ["O", 0.2878, 0.1506, 0.2766], ["Si", 0.7226, 0.4902, 0.7978], ["Si", 0.6193, 0.0191, 0.8319], ["O", 0.7826, 0.6143, 0.7585], ["O", 0.7607, 0.0602, 0.4619], ["Si", 0.7289, 0.118, 0.5107], ["Si", 0.382, 0.5246, 0.7306], ["O", 0.7274, 0.5567, 0.6375], ["Si", 0.608, 0.5335, 0.3343], ["Si", 0.2905, 0.0197, 0.66], ["O", 0.5855, 0.1234, 0.501], ["O", 0.1389, 0.7623, 0.5542], ["O", 0.1358, 0.1627, 0.8935], ["O", 0.0182, 0.1126, 0.4557], ["O", 0.9183, 0.763, 0.5889], ["O", 0.659, 0.3369, 0.7706], ["Si", 0.1682, 0.8754, 0.7565], ["O", 0.3377, 0.1837, 0.6596], ["O", 0.8669, 0.4667, 0.5841], ["Si", 0.9042, 0.5752, 0.4349], ["Si", 0.9454, 0.3876, 0.5627], ["O", 0.015, 0.8612, 0.7556], ["O", 0.7168, 0.6413, 0.374], ["Si", 0.471, 0.0934, 0.4591], ["Si", 0.3384, 0.0282, 0.8506], ["O", 0.4866, 0.4547, 0.4506], ["Si", 0.2641, 0.0998, 0.5191], ["O", 0.5957, 0.4551, 0.5332], ["O", 0.6991, 0.6856, 0.47], ["Si", 0.4239, 0.5838, 0.2659], ["O", 0.1551, 0.7238, 0.7477], ["O", 0.1486, 0.3907, 0.4676], ["Si", 0.518, 0.0241, 0.3629], ["O", 0.3578, 0.6851, 0.271], ["O", 0.8445, 0.8761, 0.875], ["O", 0.2461, 0.2299, 0.5017], ["Si", 0.7912, 0.7438, 0.4205], ["O", 0.9148, 0.3696, 0.7561], ["O", 0.3117, 0.0206, 0.4803], ["Si", 0.0561, 0.5344, 0.3554], ["Si", 0.218, 0.6736, 0.5455], ["O", 0.6153, 0.4993, 0.8346], ["O", 0.3992, 0.9831, 0.6335], ["O", 0.4202, 0.0873, 0.344], ["Si", 0.7977, 0.7237, 0.6286], ["O", 0.7957, 0.3656, 0.6721], ["O", 0.488, 0.3922, 0.3599], ["O", 0.6602, 0.9599, 0.8775], ["O", 0.1564, 0.669, 0.3211], ["O", 0.5809, 0.9166, 0.7846], ["O", 0.8641, 0.0298, 0.6298], ["O", 0.4046, 0.3861, 0.599], ["O", 0.6818, 0.136, 0.3494], ["O", 0.5384, 0.1869, 0.2628], ["O", 0.6693, 0.4685, 0.2941], ["O", 0.7456, 0.4791, 0.456], ["O", 0.5403, 0.616, 0.3074], ["O", 0.9647, 0.3775, 0.3314], ["Si", 0.3055, 0.3064, 0.6445], ["O", 0.7461, 0.175, 0.8175], ["O", 0.4755, 0.3593, 0.2249], ["Si", 0.6012, 0.7832, 0.7747], ["O", 0.37, 0.1924, 0.8487], ["Si", 0.5012, 0.3339, 0.5721], ["O", 0.8199, 0.8979, 0.4085], ["Si", 0.9797, 0.1927, 0.6382], ["Si", 0.4116, 0.8424, 0.6303], ["Si", 0.3132, 0.2875, 0.2451], ["H", 0.9351, 0.1839, 0.2667], ["H", 0.5182, 0.5529, 0.2005], ["H", 0.8183, 0.481, 0.2164], ["H", 0.1801, 0.1597, 0.1839], ["H", 0.1891, 0.9757, 0.9108], ["H", 0.7322, 0.9311, 0.8769], ["H", 0.9311, 0.9593, 0.8842], ["H", 0.8246, 0.8109, 0.9008]]}, "definitions": "The barrier for holes is the channel's valence edge less the insulator's, and that for electrons is the insulator's conduction edge less the channel's. By our own rule, the glass's valence edge passes over one filled level for every 20 anions, which in oxides usually puts it 0.2 to 0.7 eV under the highest, and with nitrogen can put it further. Its conduction edge passes over up to as many empty levels that are spread over fewer than ten atoms.", "notes_on_the_results": {"why_null": "The main method's barriers for electrons are left null, as their mean misses the measurements on this pair by over 1 eV. So are any other method's that miss by as much, and any estimate that is made from them. Those for holes share the same line-up and weren't compared, so they're doubtful too."}, "run_times": ["r²SCAN and HSE06 on the channel in our DFT code, 2 runs (3 to 12 atoms): 8 to 30 s each on 16 vCPUs (AMD EPYC, Intel Xeon).", "melt, quench and vibrations of the glass with PET-MAD, 6 runs (117 atoms): 2,438 to 2,602 s each on 4 vCPUs (AMD EPYC).", "r²SCAN relaxation of the glass in our DFT code, 6 runs (117 atoms): 114 to 294 s each on 16 vCPUs (AMD EPYC, Intel Xeon).", "levels of the glass in our DFT code, once with HSE06 and twice with dielectric-dependent PBE0, 6 runs (117 atoms): 205 to 374 s each on 16 vCPUs (AMD EPYC, Intel Xeon).", "melt and quench of the film with PET-MAD, 16 runs (138 atoms): 1,742 to 2,291 s each on 4 vCPUs (AMD EPYC).", "relaxation of the sheet on the film with PET-MAD and D3, 16 runs (174 atoms): 276 to 835 s each on 4 vCPUs (AMD EPYC).", "r²SCAN+rVV10 relaxation of the stack in our DFT code, 16 runs (174 atoms): 51 to 294 s each on 16 vCPUs (AMD EPYC, Intel Xeon)."]}